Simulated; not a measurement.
{"formula": "PrAlO3", "space_group": "Pm-3m", "property": "infrared spectrum", "method": {"name": "r²SCAN, from the harmonic vibrations at Γ and the Born charges", "program": "our DFT code", "known_error": "In our tests of r²SCAN on 200 measured infrared and Raman lines of 41 crystals, half of the frequencies were within 1.6% and nine in ten within 7%, soft ones worst, but no intensity was compared with a measurement; none of those tests used our PAW files with 4f in the core."}, "notes": ["By symmetry, the optical modes are 3T1u, seen in infrared spectra alone; and T2u, seen in neither.", "Only a few kinds of bond are examined in naming a mode's motion, so it may also stretch others.", "The lines are at their harmonic, transverse frequencies. Stability away from Γ wasn't calculated. Intensities are areas, averaged over directions and for a mole of the formula as it's written. A relative one has the largest as 100, and is null where symmetry forbids the line. Only the main shares of the kinetic energy are given.", "The remaining notes are on the crystal's structure and ground state.", "A real form can lie above another if it is made at high pressure or temperature. DFT can also misrank two forms, as r²SCAN puts rutile above anatase, and hcp Co above bcc.", "Pr is calculated as trivalent, with its 4f electrons held in the core, so their moment and levels are left out. Its PAW file is pslibrary's, regenerated with an added f projector that was set by agreement with VASP.", "Pr's filled 4f level can really lie above the anions' bands, and narrow the gap greatly.", "The gap in r²SCAN is usually too narrow, unless a real 4f level lies inside it."], "caution": "Some of these results are doubtful; see the notes after them.", "structure": {"cell": {"a": 3.765}, "sites": [["Pr", "1a", 0, 0, 0], ["Al", "1b", 0.5, 0.5, 0.5], ["O", "3c", 0, 0.5, 0.5]], "relaxed_in": "r²SCAN", "starting_structure": "a calculated one from the Materials Project"}, "values": {"infrared_active_lines": 3, "strongest_line_cm-1": 433, "its_intensity_km_per_mol": 2200, "total_intensity_km_per_mol": 4614, "highest_polar_longitudinal_frequency_cm-1": 766, "lines": [{"frequency_cm-1": 141, "symmetry": "T1u", "relative_intensity": 84, "raman_active": false, "kinetic_energy": "O 54%, Pr 34%"}, {"frequency_cm-1": 293, "symmetry": "T2u", "relative_intensity": null, "raman_active": false, "kinetic_energy": "O 100%"}, {"frequency_cm-1": 433, "symmetry": "T1u", "relative_intensity": 100, "raman_active": false, "kinetic_energy": "Al 65%, O 34%"}, {"frequency_cm-1": 691, "symmetry": "T1u", "relative_intensity": 26, "raman_active": false, "kinetic_energy": "O 90%", "motion": "stretches Al–O"}]}, "ground_state": {"method": "r²SCAN", "program": "our DFT code", "energy_above_hull_meV_per_atom": 12, "magnetic_order_without_4f_moments": "none"}, "notes_on_the_results": {"notes": ["The second strongest line, at 141 cm⁻¹, is 84% as strong as the strongest, so a small error could make them change places.", "The Born charges, as means over directions and each element's atoms, are 4.43 for Pr, 2.91 for Al and −2.45 for O. A flat surface's strongest phonon polariton, at which the permittivity is −1, lies at 743 cm⁻¹, and most of its motion is that of lines of higher frequency than the one at 433 cm⁻¹.", "The remaining notes are on the crystal's structure and ground state.", "The crystal lies 12 meV per atom above another structure of this formula, one from the Materials Project in space group R-3c."]}, "run_times": {"this_property": ["Our DFT code, r²SCAN DFPT Γ-point phonons, permittivity and Born charges with their ground state (5 atoms, 256 k-points, 256-point k-mesh for the field's response in a reduced basis, 1,152-point k-mesh for the sum of the electric susceptibility): 96 s on 4 vCPUs (Intel Xeon)."]}}